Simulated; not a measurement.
{"formula": "RuRh2Au", "space_group": "P4/mmm", "property": "plasma frequency and Fermi velocity", "method": {"name": "r²SCAN", "program": "The DFT code and BoltzTraP2 26.3.1", "known_error": "In our tests on 28 metals, its plasma frequencies missed the measured ones by 13% in the median and were mostly too high, most of all in the magnets Fe and FeSn, at 1.7 and 2.6 times the measured."}, "notes": ["BoltzTraP2 interpolated the bands from 767 irreducible k-points. The sums over the Fermi surface are at 300 K, without spin–orbit coupling. The plasma frequency is Drude's, unscreened. All electrons are taken to have one mean free path λ, which isn't calculated. Correlations that make electrons heavier are left out."], "structure": {"cell": {"a": 2.732, "c": 7.825}, "sites": [["Ru", "1a", 0, 0, 0], ["Rh", "2h", 0.5, 0.5, 0.2294], ["Au", "1b", 0, 0, 0.5]], "relaxed_in": "r²SCAN", "starting_structure": "a calculated one from the Alexandria database"}, "values": {"plasma_frequency_eV": 6.5, "rms_fermi_velocity_1e5_m_per_s": 5.24, "resistivity_times_mean_free_path_1e-16_ohm_m2": 6.42, "lowest_plasma_frequency_eV": 5.59, "highest_plasma_frequency_eV": 6.91, "resistivity_times_mean_free_path_along_best_axis_1e-16_ohm_m2": 5.57, "resistivity_times_mean_free_path_along_worst_axis_1e-16_ohm_m2": 9.28}, "ground_state": {"method": "r²SCAN", "program": "dft", "energy_above_hull_meV_per_atom": 78, "magnetic_order": "none"}, "notes_on_the_results": {"notes": ["The plasma frequency is 6.91 eV in the ab plane and 5.59 along c, with a root mean square of 6.50. On their own k-mesh, these sums have 0.86 states per eV and atom at the Fermi level.", "The resistivity times λ is 5.57 × 10⁻¹⁶ Ω m² in the ab plane and 9.28 along c, with a harmonic mean of 6.42."]}, "run_times": {"this_property": ["r²SCAN single point with band energies, 5 runs (4 atoms, 726 k-points): from 7 s (bands at 126 k-points) to 15 s (bands at 320 k-points) on 4 vCPUs, summing to 51 s.", "BoltzTraP2, band interpolation and Boltzmann transport, 3 runs (4 atoms, 8 bands): from 9 s (126 irreducible k-points) to 20 s (767 irreducible k-points) on 4 vCPUs (AMD EPYC), summing to 41 s.", "Together these used 6.1 vCPU-minutes."]}}